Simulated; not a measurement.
{"material": "amorphous La₂Si₂O₇", "defect": "Y in place of La", "method": "These results are calculated by density functional theory, in the hybrid HSE06 unless a key names another functional. The film is modelled by 6 periodic cells, with no surface, which were chosen from 8 for a low energy, a wide gap and few dangling bonds. First the learned potential PET-MAD-S 1.6 quenched them from the melt at about 70 K/ps, with springs to keep hot anions from pairing. r²SCAN then aged each by keeping whichever of over 100 local disturbances lowered it, and r²SCAN+rVV10 relaxed it to zero stress. Plain r²SCAN then relaxed its atoms once more. Each site is a random La atom of a cell. The film only relaxes about the defect, and isn't melted or annealed with it, so an impurity that was there during growth may be bonded otherwise. Our plane-wave PAW DFT code relaxed each charge at fixed volume and spin, first in r²SCAN (500 eV) from distorted starts and from the neighbouring charges' structures, and then in HSE06 (450 eV) from the best of those, at Γ. Spin–orbit coupling and zero-point motion are left out. Charged cells have Kumagai and Oba's correction, and vertical levels that of Gake et al., both in our own code, with the film's dielectric constants from perturbation theory in r²SCAN, at Γ in one to three of its cells.", "known_error": "In our tests, mostly on vacancies, H and main-group guests in oxides and nitrides, a site's thermodynamic level in HSE06 moved by 0.05 eV in VASP at the same structures (root mean square), by 0.2 in a cell four times as large, and by 0.2 with 60% more starts, which moved a mean of six sites by 0.1. Most hardly moved, and a few by 1 eV or more. Those starts moved HSE06's vertical levels by 0.4 eV, and formation energies in both HSE06 and r²SCAN by 0.2, apart from two sites in Si₃N₄. Where we compared them, HSE06's gaps of such cells lay from about 1.5 eV under measured ones (SiO₂ and AlN) to about 1 over (Nb₂O₅), so whether a level near an edge is in a real film's gap isn't settled.", "check_against_measurements": "In HSE06, eleven vertical levels in amorphous oxides were 0.9 eV from measured absorption, photoemission and detrapping energies (root mean square), which misses our bar of 0.6, though an absorption also has the attraction that these leave out. The error in a change was 1.2 eV, against 2.1 for predicting none. HSE06's thermodynamic levels in two silicate glasses failed against redox potentials in melts: under 80% of pairs were in order, and changes were worse than predicting none. A melt compensates each charge and these cells don't, and the errors follow the defect's charge, by about 1 eV for each unit.", "definitions": "A level is the Fermi level at which two relaxed charges are equal in energy, whatever barrier lies between them. A vertical level keeps the atoms of its first charge, and has no attraction between electron and hole. Each method's edges are its own highest filled and lowest empty levels of the same cell with nothing added. They can be tail states, and they and the film's own traps can lie on the miscoordinated atoms that a fast quench leaves. U is the level at which a charge gains an electron less that at which it loses one. It is given only at sites where every carrier is on or beside the defect, and the spin on the Y changes in both steps with no bond between anions made or broken, so its mean needn't be the difference of the mean levels. A carrier counts as spread if under about half of it lies in a sphere of 15 atoms' volume. So small a cell can't hold a shallow, hydrogen-like state. A state with no unpaired electron is spin-restricted. Each method has its own state of each charge, which is the lowest that it found, except that one with a spread carrier has to be 0.7 eV lower to count, and one with a carrier trapped elsewhere 0.5 eV. Charges that weren't tried can be lower, as the film itself can trap further carriers. A bond is any contact within 0.45 Å of the covalent radii's sum that no third atom bridges at over 80°. Formation energies have the Fermi level at the method's own valence edge, and exchange atoms with hcp Y and double hcp La. They leave out what the glass itself gained, where undoing the defect shows a gain. If the Y held all the change, its formal valence would be the charge plus 3. An atom's spin or share is that in its Voronoi cell.", "charges_tried": ["+1", "0", "−1"], "site": "2 of 6", "place_angstrom": [10.89, 8.59, 11.68], "bonds_of_the_La_that_was_there_in_r2scan": "O at 2.44, O at 2.44, O at 2.46, O at 2.50, O at 2.52, O at 2.67, O at 2.72, O at 3.01 Å", "the_host_cells_atoms_by_number_of_bonds_in_r2scan": {"La": {"6": 3, "7": 6, "8": 11}, "O": {"2": 3, "3": 46, "4": 21}, "Si": {"4": 20}}, "structure_before_relaxing_made_from_the_r2scan_host": {"lattice_angstrom": [[11.827, -0.189, -0.436], [-0.199, 11.083, 0.387], [-0.418, 0.364, 11.994]], "positions_angstrom": {"La1": [1.03, 6.84, 3.81], "La2": [10.43, 5.67, 6.01], "La3": [8.43, 5.66, 9.57], "La4": [3.99, 1.27, 1.88], "La5": [2.91, 9.39, 6.31], "La6": [5.82, 4.3, 0.14], "La7": [7.05, 10.59, 5.03], "La8": [8.84, 6.11, 2.24], "La9": [1.8, 6.75, 9.69], "La10": [2.69, 10.22, 9.88], "La11": [7.77, 9.98, 1.3], "La12": [11.55, 1.12, 1.29], "La13": [2.99, 3.25, 8.86], "La14": [9.23, 2.0, 6.92], "La15": [5.1, 6.84, 8.0], "La16": [2.03, 3.06, 4.61], "La17": [10.99, 10.38, 5.57], "La18": [5.8, 3.87, 4.61], "La19": [8.29, 9.49, 8.28], "O20": [2.77, 7.09, 5.68], "O21": [8.95, 10.99, 6.29], "O22": [1.11, 5.15, 5.8], "O23": [4.07, 0.0, 7.26], "O24": [2.17, 2.31, 6.85], "O25": [2.13, 4.99, 2.81], "O26": [11.23, 2.18, 9.66], "O27": [1.05, 8.43, 1.99], "O28": [6.11, 4.75, 8.75], "O29": [0.45, 8.97, 9.79], "O30": [10.27, 4.05, 8.0], "O31": [6.45, 2.63, 1.75], "O32": [5.21, 0.39, 9.42], "O33": [1.73, 1.18, 9.04], "O34": [5.89, 10.26, 2.7], "O35": [4.79, 6.58, 1.01], "O36": [1.58, 9.41, 4.34], "O37": [9.56, 0.3, 8.83], "O38": [3.09, 4.09, 12.76], "O39": [-0.1, 6.92, 8.24], "O40": [9.83, 8.36, 1.66], "O41": [7.16, 8.4, 6.33], "O42": [2.78, 8.4, 11.36], "O43": [4.95, 7.71, 3.37], "O44": [5.21, 2.36, 7.78], "O45": [7.23, 3.42, 6.64], "O46": [10.95, 10.37, 3.06], "O47": [11.35, 2.41, 3.29], "O48": [6.78, 0.2, 7.2], "O49": [1.0, 4.36, 9.55], "O50": [6.89, 7.72, 9.32], "O51": [4.47, 0.16, -0.29], "O52": [9.88, 7.75, 9.54], "O53": [4.22, 6.35, 10.51], "O54": [8.41, 6.4, 4.69], "O55": [9.17, 1.73, 11.07], "O56": [7.08, 7.73, 1.85], "O57": [10.85, 7.92, 4.13], "O58": [8.65, 9.45, 3.68], "O59": [6.31, 5.38, 2.65], "O60": [6.08, 6.04, 5.99], "O61": [8.91, 3.49, 2.67], "O62": [4.16, 2.32, 3.9], "O63": [11.52, 1.29, 6.61], "O64": [6.67, 1.3, 11.32], "O65": [3.29, 8.36, 8.47], "O66": [7.57, 3.89, 11.29], "O67": [4.69, 9.82, 4.89], "O68": [1.9, 2.44, 2.27], "O69": [10.53, 5.81, 0.51], "O70": [3.0, 5.49, 7.84], "O71": [7.98, 9.22, 11.2], "O72": [10.54, 4.64, 10.42], "O73": [7.57, 2.56, 9.08], "O74": [4.69, 2.82, 10.55], "O75": [8.45, 6.34, 7.27], "O76": [5.42, 8.64, 11.3], "O77": [10.81, 5.09, 3.42], "O78": [3.41, 9.66, 2.52], "O79": [0.43, 6.75, 11.61], "O80": [10.78, 11.03, 11.55], "O81": [7.37, 1.86, 4.06], "O82": [1.22, 10.73, 7.26], "O83": [10.42, 8.93, 7.3], "O84": [7.2, 6.57, 11.58], "O85": [9.87, 3.5, 5.2], "O86": [1.48, 11.13, 2.13], "O87": [0.69, 4.02, 0.8], "O88": [3.65, 4.54, 5.53], "O89": [8.69, 1.0, 1.83], "Si90": [10.1, 8.98, 3.14], "Si91": [1.76, 9.68, 2.75], "Si92": [4.15, 7.63, 11.54], "Si93": [7.51, 6.82, 5.98], "Si94": [6.5, 3.36, 8.05], "Si95": [2.63, 5.58, 6.24], "Si96": [6.91, 8.04, 10.94], "Si97": [-0.56, 5.61, 12.13], "Si98": [1.21, 1.16, 7.49], "Si99": [10.27, 0.93, 10.11], "Si100": [11.28, 3.74, 9.22], "Si101": [10.29, 3.56, 3.65], "Si102": [7.83, 2.18, 2.52], "Si103": [4.75, 9.32, 3.36], "Si104": [7.74, 2.42, 10.74], "Si105": [2.14, 3.92, 1.61], "Si106": [5.8, 6.87, 2.28], "Si107": [11.1, 8.06, 8.48], "Si108": [5.38, 0.68, 7.8], "Si109": [5.1, 1.28, 10.8], "Y110": [10.89, 8.59, 11.68]}}, "gap_in_hse06_ev": 5.89, "gap_in_r2scan_ev": 4.62, "levels": [{"charges": "+1/0", "above_valence_edge_in_hse06_ev": 0.74, "below_conduction_edge_in_hse06_ev": 5.15, "above_valence_edge_in_r2scan_ev": 0.07, "notes_on_hse06": ["Here a carrier lies mainly on the film's atoms beyond the defect's first neighbours at charge +1, in a trap that the film has anyway or that the defect made."]}, {"charges": "0/−1", "above_valence_edge_in_hse06_ev": 5.55, "below_conduction_edge_in_hse06_ev": 0.35, "above_valence_edge_in_r2scan_ev": 4.54}], "vertical_levels": [{"from_charge": "−1", "to_charge": "0", "above_valence_edge_in_hse06_ev": 4.15, "below_conduction_edge_in_hse06_ev": 1.74}], "gained_by_the_glass_itself_in_hse06_ev": 0.04, "gained_by_the_glass_itself_in_r2scan_ev": 0.11, "states_in_hse06": [{"charge": "+1", "unpaired_electrons": 1, "carriers": "some trapped elsewhere in the film", "lowest_of_the_charges_tried_at_fermi_levels": "below 0.74 eV", "formation_energy_in_r2scan_ev": 0.1, "correction_included_in_hse06_ev": 0.07, "bonds_of_the_added_Y": "O at 2.23, O at 2.27, O at 2.27, O at 2.32, O at 2.39, O at 2.60, O at 2.69 Å", "atoms_with_most_spin": [{"atom": "O60", "spin": 0.82, "from_the_added_atom_angstrom": 7.7, "bonds": "Si at 1.70, La at 2.63, La at 2.76 Å"}], "other_minima": [{"uncorrected_energy_over_this_in_hse06_ev": 0.28, "unpaired_electrons": 1}, {"uncorrected_energy_over_this_in_hse06_ev": 0.52, "unpaired_electrons": 1, "carriers": "on or beside the defect"}], "unpaired_electrons_tried_in_either_method": [1], "starts": {"HSE06": 5, "r²SCAN": 13}, "largest_force_ev_per_angstrom": 0.03, "relaxed_positions_of_atoms_that_moved_over_0.15_angstrom": {"La1": [0.93, 6.75, 3.32], "La2": [10.66, 5.94, 5.86], "La4": [3.84, 1.24, 1.81], "La14": [9.22, 2.12, 7.01], "La15": [5.05, 6.91, 8.14], "La17": [10.8, 10.56, 5.56], "La18": [5.76, 3.71, 4.44], "O20": [3.73, 7.12, 6.1], "O21": [8.79, 11.08, 6.42], "O22": [1.4, 5.79, 5.62], "O24": [1.96, 2.57, 6.79], "O25": [2.44, 4.95, 2.93], "O26": [11.37, 2.17, 10.18], "O27": [0.91, 8.68, 1.73], "O29": [0.6, 9.12, 9.44], "O30": [10.11, 3.89, 8.54], "O31": [6.61, 2.72, 1.8], "O33": [1.72, 1.14, 8.84], "O36": [1.72, 8.91, 4.18], "O37": [9.72, 0.4, 8.84], "O38": [3.39, 3.97, 12.94], "O39": [-0.22, 6.92, 8.34], "O40": [9.74, 8.5, 1.61], "O47": [11.33, 2.28, 3.48], "O48": [6.61, 0.1, 7.18], "O49": [0.94, 4.39, 9.71], "O51": [4.33, 0.26, -0.36], "O52": [9.89, 8.14, 9.53], "O55": [9.05, 1.64, 11.05], "O57": [10.78, 7.71, 3.89], "O60": [6.27, 5.88, 6.05], "O61": [8.98, 3.47, 2.84], "O66": [7.6, 3.87, 11.14], "O67": [4.56, 9.88, 4.82], "O68": [1.66, 2.68, 1.95], "O69": [11.01, 6.05, 0.93], "O72": [10.65, 4.66, 10.88], "O73": [7.44, 2.44, 9.0], "O75": [8.61, 6.28, 7.24], "O77": [10.96, 4.99, 3.47], "O78": [3.4, 9.64, 2.36], "O79": [0.02, 7.24, 11.27], "O80": [10.69, 10.95, 11.67], "O82": [1.19, 11.02, 6.75], "O83": [10.39, 8.9, 7.14], "O84": [7.45, 6.59, 11.62], "O85": [10.0, 3.66, 5.38], "O86": [1.53, 11.22, 2.59], "O87": [1.5, 4.96, 0.55], "Si93": [7.69, 6.83, 6.03], "Si95": [2.93, 5.73, 6.22], "Si97": [-0.34, 5.98, 12.17], "Si98": [1.16, 1.25, 7.32], "Si100": [11.28, 3.71, 9.63], "Si101": [10.35, 3.52, 3.81], "Si105": [2.4, 4.08, 1.57], "Y110": [10.61, 8.72, 11.74]}}, {"charge": "0", "unpaired_electrons": 0, "lowest_of_the_charges_tried_at_fermi_levels": "above 0.74 eV and below 5.55 eV", "formation_energy_in_r2scan_ev": 0.16, "bonds_of_the_added_Y": "O at 2.22, O at 2.27, O at 2.27, O at 2.32, O at 2.39, O at 2.58, O at 2.69 Å", "unpaired_electrons_tried_in_either_method": [0], "starts": {"HSE06": 2, "r²SCAN": 12}, "largest_force_ev_per_angstrom": 0.035, "relaxed_positions_of_atoms_that_moved_over_0.15_angstrom": {"La1": [0.89, 6.76, 3.34], "La2": [10.56, 5.92, 5.88], "La17": [10.8, 10.57, 5.54], "O20": [3.49, 7.14, 6.06], "O21": [8.8, 11.08, 6.39], "O22": [1.29, 5.66, 5.62], "O23": [3.92, 0.0, 7.28], "O24": [1.97, 2.57, 6.81], "O25": [2.41, 4.98, 2.92], "O26": [11.34, 2.17, 10.17], "O27": [0.9, 8.7, 1.74], "O29": [0.61, 9.12, 9.42], "O30": [10.11, 3.91, 8.52], "O33": [1.71, 1.13, 8.85], "O36": [1.68, 8.92, 4.19], "O37": [9.71, 0.38, 8.84], "O38": [3.39, 3.98, 12.94], "O40": [9.73, 8.51, 1.59], "O47": [11.29, 2.28, 3.46], "O48": [6.6, 0.09, 7.19], "O49": [0.94, 4.38, 9.71], "O51": [4.33, 0.26, -0.33], "O52": [9.9, 8.14, 9.51], "O55": [9.05, 1.59, 11.08], "O57": [10.74, 7.71, 3.88], "O61": [8.92, 3.47, 2.82], "O67": [4.55, 9.86, 4.82], "O68": [1.65, 2.69, 1.97], "O69": [11.03, 6.06, 0.93], "O72": [10.65, 4.67, 10.87], "O73": [7.45, 2.4, 9.04], "O78": [3.39, 9.63, 2.37], "O79": [0.03, 7.24, 11.26], "O80": [10.72, 10.93, 11.66], "O82": [1.18, 11.04, 6.74], "O83": [10.42, 8.91, 7.12], "O84": [7.42, 6.58, 11.59], "O85": [9.95, 3.63, 5.36], "O86": [1.55, 11.24, 2.62], "O87": [1.5, 4.95, 0.52], "Si95": [2.81, 5.71, 6.23], "Si97": [-0.34, 5.99, 12.16], "Si98": [1.16, 1.26, 7.32], "Si100": [11.27, 3.72, 9.63], "Si101": [10.29, 3.51, 3.79], "Si105": [2.39, 4.08, 1.57], "Y110": [10.6, 8.71, 11.73]}}, {"charge": "−1", "unpaired_electrons": 1, "carriers": "on or beside the defect", "lowest_of_the_charges_tried_at_fermi_levels": "above 5.55 eV", "formation_energy_in_r2scan_ev": 4.7, "correction_included_in_hse06_ev": 0.12, "bonds_of_the_added_Y": "O at 2.28, O at 2.31, O at 2.39, O at 2.40, O at 2.41, O at 2.60, O at 2.88 Å", "atoms_with_most_spin": [{"atom": "La3", "spin": 0.27, "from_the_added_atom_angstrom": 3.7, "bonds": "O at 2.49, O at 2.55, O at 2.57, O at 2.63, O at 2.66, O at 2.68, O at 2.81 Å"}, {"atom": "Y110", "spin": 0.26}], "other_minima": [{"uncorrected_energy_over_this_in_hse06_ev": -0.19, "unpaired_electrons": 1, "carriers": "some trapped elsewhere in the film"}], "unpaired_electrons_tried_in_either_method": [1], "starts": {"HSE06": 2, "r²SCAN": 12}, "largest_force_ev_per_angstrom": 0.01, "relaxed_positions_of_atoms_that_moved_over_0.15_angstrom": {"La1": [0.98, 6.78, 3.33], "La2": [10.6, 6.0, 5.8], "La3": [8.84, 5.88, 9.7], "La5": [2.77, 9.34, 6.3], "La6": [5.96, 4.28, 0.03], "La14": [9.28, 2.23, 7.18], "La17": [10.76, 10.82, 5.49], "O20": [3.48, 7.13, 6.06], "O21": [8.77, 11.29, 6.4], "O22": [1.29, 5.65, 5.58], "O23": [3.91, -0.19, 7.35], "O24": [2.0, 2.62, 6.83], "O25": [2.53, 4.99, 2.99], "O26": [11.49, 1.88, 10.22], "O27": [0.95, 8.67, 1.68], "O28": [5.64, 4.54, 8.61], "O29": [0.54, 9.13, 9.67], "O30": [10.19, 3.87, 8.91], "O31": [6.61, 2.68, 1.66], "O33": [1.85, 1.1, 8.84], "O36": [1.7, 8.99, 4.13], "O38": [3.44, 3.97, 12.98], "O39": [-0.17, 7.11, 8.19], "O41": [7.32, 8.41, 6.32], "O42": [2.66, 8.21, 11.42], "O44": [5.07, 2.16, 7.68], "O45": [7.12, 3.32, 6.62], "O47": [11.27, 2.24, 3.52], "O48": [6.56, -0.06, 7.17], "O49": [1.03, 4.22, 9.91], "O52": [9.87, 8.22, 9.42], "O53": [4.1, 6.19, 10.52], "O57": [10.82, 7.73, 3.92], "O58": [8.77, 9.56, 3.81], "O60": [6.24, 6.01, 6.09], "O61": [8.93, 3.47, 2.86], "O63": [11.45, 1.39, 6.81], "O65": [3.15, 8.32, 8.58], "O66": [7.64, 3.94, 11.09], "O67": [4.54, 9.86, 4.84], "O68": [1.62, 2.81, 1.96], "O69": [11.26, 5.98, 1.09], "O70": [2.78, 5.47, 7.88], "O71": [7.8, 9.24, 11.23], "O72": [10.94, 4.12, 11.42], "O73": [7.37, 2.44, 9.02], "O75": [8.68, 6.34, 7.26], "O76": [5.27, 8.52, 11.16], "O77": [10.91, 4.97, 3.49], "O78": [3.42, 9.68, 2.37], "O79": [-0.42, 6.74, 11.03], "O80": [10.45, 10.8, 11.76], "O82": [1.18, 11.13, 6.69], "O83": [10.51, 9.18, 7.14], "O85": [9.96, 3.64, 5.41], "O86": [1.56, 11.27, 2.46], "O87": [1.73, 5.18, 0.57], "Si92": [4.07, 7.48, 11.53], "Si94": [6.31, 3.24, 7.99], "Si95": [2.77, 5.71, 6.25], "Si97": [-0.29, 5.77, 12.29], "Si98": [1.21, 1.29, 7.36], "Si99": [10.24, 0.8, 10.27], "Si100": [11.4, 3.49, 9.91], "Si101": [10.3, 3.5, 3.84], "Si105": [2.48, 4.15, 1.6], "Si107": [11.14, 8.35, 8.37], "Si108": [5.24, 0.52, 7.81], "Y110": [10.55, 8.52, 11.69]}}]}